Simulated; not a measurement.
{"formula": "W4FeIr5", "space_group": "P4/mmm", "property": "electric field gradients and quadrupole couplings", "method": {"name": "r²SCAN", "program": "dft", "known_error": "These runs use the DFT code's usual PAW data, as the ground state did."}, "notes": ["The gradients are for atoms at rest. Vzz is the tensor's principal value of largest size. A coupling is the size of eQVzz/h, for the isotope's tabulated quadrupole moment Q (Stone, IAEA, INDC(NDS)-0833, 2021). A site's number counts its element's sites in the structure's order.", "Spin–orbit coupling is left out, which can move the gradients at and beside W and Ir. In our tests it moved some heavy elements' by next to nothing, and Bi's in Bi₂Se₃ by over half.", "We haven't compared a gradient at W1 and W2 with measurement, so the known error doesn't cover it.", "The gradients are those of the magnetic state, whose order, uneven filling of the orbitals or slight distortion can give a site a gradient or an asymmetry that the structure's symmetry forbids. Where it makes a site's atoms differ, the largest is given. An NQR line leaves out the hyperfine field of that order, which would split it.", "The remaining notes are on the crystal's structure and ground state.", "r²SCAN puts the magnetic metals Cr, Fe and Co too low in energy beside many of their compounds, so one that has been made can seem unstable, most of all where that element is among its competing phases.", "r²SCAN can give a metal moments that are too large, or that the real one lacks, and can choose the wrong order."], "caution": "Some of these results are doubtful; see the notes after them.", "values": {"sites": {"W1": {"Vzz_1e21_V_per_m2": 4.35, "asymmetry": 0.0}, "W2": {"Vzz_1e21_V_per_m2": 6.38, "asymmetry": 0.0}, "Fe": {"Vzz_1e21_V_per_m2": null}, "Ir1": {"Vzz_1e21_V_per_m2": -6.56, "asymmetry": 0.0, "Vzz_axis": "along c", "isotope": "191Ir", "quadrupole_coupling_size_MHz": 129, "highest_NQR_line_MHz": 64.7}, "Ir2": {"Vzz_1e21_V_per_m2": 6.36, "asymmetry": 0.0, "Vzz_axis": "along c", "isotope": "191Ir", "quadrupole_coupling_size_MHz": 125, "highest_NQR_line_MHz": 62.7}, "Ir3": {"Vzz_1e21_V_per_m2": -5.6, "asymmetry": 0.0, "Vzz_axis": "along c", "isotope": "191Ir", "quadrupole_coupling_size_MHz": 110, "highest_NQR_line_MHz": 55.2}}}, "structure": {"cell": {"a": 2.768, "c": 19.016}, "sites": [["W", "2g", 0, 0, 0.1924], ["W", "2g", 0, 0, 0.3974], ["Fe", "1a", 0, 0, 0], ["Ir", "1d", 0.5, 0.5, 0.5], ["Ir", "2h", 0.5, 0.5, 0.092], ["Ir", "2h", 0.5, 0.5, 0.2948]], "relaxed_in": "r²SCAN", "starting_structure": "a calculated one from the Alexandria database"}, "ground_state": {"method": "r²SCAN", "program": "dft", "energy_above_hull_meV_per_atom": 31, "magnetic_order": "antiferromagnetic"}, "notes_on_the_results": {"notes": ["In 10²¹ V/m², Vzz comes out as +0.06 (asymmetry 0.00) at Fe. That isn't given as a value, since it changes much with the k-points.", "At Ir1, a coarser mesh of k-points changes the gradient by 16%.", "At Ir3, a coarser mesh of k-points changes the gradient by 12%.", "By Löwdin's projections in the DFT code, Ir1's d orbitals hold 7.87 electrons, and dxy + dx²−y² − (dxz + dyz)/2 − dz² is +0.03, with z along the axis of Vzz; Ir2's d orbitals hold 7.99 electrons, and dxy + dx²−y² − (dxz + dyz)/2 − dz² is −0.02, with z along the axis of Vzz; Ir3's d orbitals hold 7.87 electrons, and dxy + dx²−y² − (dxz + dyz)/2 − dz² is +0.03, with z along the axis of Vzz. These counts move charge from anions to cations, so they compare only between sites with like neighbours, and to about 0.03 electron. A positive imbalance makes Vzz more positive, but uneven p orbitals, which aren't counted, often outweigh it.", "The gradient at Ir1, Ir2 and Ir3 is less sure than the known error says.", "At W1 and W2, a coarser mesh of k-points may change the gradient by up to a quarter, or by 0.04 × 10²¹ V/m² where it is small."]}, "run_times": {"this_property": ["r²SCAN single point with electric field gradients (20 atoms, 676 k-points, spin-polarised): 2.4 min on 16 vCPUs (Intel Xeon).", "r²SCAN single point with electric field gradients on a coarser k-mesh as a check (20 atoms, 324 k-points, spin-polarised): 5.4 min on 4 vCPUs (Intel Xeon).", "r²SCAN single point (20 atoms, 324 k-points, spin-polarised): 25 s on 16 vCPUs (AMD EPYC).", "Together these used 66 vCPU-minutes."]}}